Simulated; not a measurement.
{"formula": "C13H15N3O3", "space_group": "Cc", "property": "effective masses", "method": {"name": "r²SCAN+rVV10 without spin–orbit coupling or phonons, as the bare bands' conductivity masses, averaged over each edge's carriers at 300 K", "program": "The DFT code and BoltzTraP2 26.3.1"}, "notes": ["A carrier's mass is the harmonic mean over directions.", "The distance to the next band is the least at one k-point, among the states within 0.1 eV of the edge.", "Coordinates of k are in the reciprocal axes of the conventional cell.", "The remaining notes are on the crystal's structure and ground state.", "In a crystal of molecules, the gap in r²SCAN+rVV10 was typically 35 to 45% narrower than by G₀W₀ in our tests."], "values": {"electron_mass_mₑ": 7.9, "electron_masses_by_direction_mₑ": {"at 17° from c": 4.2, "along b": 12, "at 17° from the normal to the bc plane": 16}, "electron_density_of_states_mass_mₑ": 9.6, "effective_density_of_conduction_states_at_300_K_per_cm3": 7.4e+20, "conduction_bottom_at": "Γ", "distance_to_the_next_conduction_band_eV": 0.0, "hole_mass_mₑ": 13, "hole_masses_by_direction_mₑ": {"at 22° from [10−1]": 7.2, "along b": 16, "at 3° from [101]": 38}, "hole_density_of_states_mass_mₑ": 13, "effective_density_of_valence_states_at_300_K_per_cm3": 1.1e+21, "valence_top_at": "near k = (0.27, 0, −0.55)", "distance_to_the_next_valence_band_eV": 0.0}, "structure": {"cell": {"a": 9.013, "b": 10.643, "c": 12.456, "beta": 102.98}, "sites": [["C", "4a", 0, 0.0097, 0], ["C", "4a", 0.0263, 0.3385, 0.4325], ["C", "4a", 0.0391, 0.3426, 0.3154], ["C", "4a", 0.1332, 0.032, 0.4601], ["C", "4a", 0.1368, 0.3761, 0.6147], ["C", "4a", 0.1467, 0.0164, 0.3514], ["C", "4a", 0.2507, 0.0927, 0.5349], ["C", "4a", 0.2738, 0.0605, 0.3182], ["C", "4a", 0.2732, 0.2756, 0.1145], ["C", "4a", 0.3767, 0.1384, 0.5023], ["C", "4a", 0.39, 0.1231, 0.393], ["C", "4a", 0.4013, 0.218, 0.0746], ["C", "4a", 0.401, 0.2137, 0.9632], ["H", "4a", 0.0076, 0.3329, 0.7826], ["H", "4a", 0.0487, 0.4394, 0.2887], ["H", "4a", 0.0588, 0.0322, 0.7926], ["H", "4a", 0.1421, 0.293, 0.3072], ["H", "4a", 0.1878, 0.2041, 0.1197], ["H", "4a", 0.2179, 0.3479, 0.0573], ["H", "4a", 0.238, 0.1073, 0.6184], ["H", "4a", 0.256, 0.4218, 0.7703], ["H", "4a", 0.2834, 0.0471, 0.2339], ["H", "4a", 0.3137, 0.3161, 0.1962], ["H", "4a", 0.2921, 0.4319, 0.4615], ["H", "4a", 0.3053, 0.2501, 0.9027], ["H", "4a", 0.3501, 0.4482, 0.6631], ["H", "4a", 0.4647, 0.1891, 0.5594], ["H", "4a", 0.4412, 0.2019, 0.7615], ["O", "4a", 0.0029, 0.0152, 0.0993], ["O", "4a", 0.0144, 0.3309, 0.865], ["O", "4a", 0.3771, 0.4608, 0.4237], ["N", "4a", 0.0179, 0.3283, 0.6504], ["N", "4a", 0.1441, 0.3838, 0.5079], ["N", "4a", 0.2581, 0.4159, 0.6899]], "relaxed_in": "r²SCAN+rVV10", "starting_structure": "a measured one from the Crystallography Open Database"}, "ground_state": {"method": "r²SCAN+rVV10", "program": "dft", "energy_above_hull_meV_per_atom": 141, "magnetic_order": "none"}, "notes_on_the_results": {"notes": ["The remaining notes are on the crystal's structure and ground state.", "Its volume ends 6% smaller than in the measured structure from which it began. The calculation leaves out thermal and zero-point expansion."], "on_the_method": {"known_error": "We have no test on crystals of molecules or on bands as narrow as its electrons' and holes', whose masses depend strongly on the functional, and whose real carriers often hop as small polarons."}}, "run_times": {"this_property": ["r²SCAN+rVV10 single point with band energies, 6 runs (68 atoms, 18 k-points): from 16 s (bands at 1 k-point) to 3.5 min (bands at 224 k-points) on 16 vCPUs (Intel Xeon), summing to 12 min.", "BoltzTraP2, band interpolation and Boltzmann transport (68 atoms, 8 bands, 337 irreducible k-points): 3 s on 4 vCPUs (AMD EPYC).", "Together these used 3.2 vCPU-hours."]}}